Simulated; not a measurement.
{"formula": "LiPd3Al", "space_group": "Cmcm", "property": "optical response and colour of a metal", "method": {"name": "r²SCAN", "program": "dft", "known_error": "In our tests on 21 metals, its reflectance near 633 nm missed the measured one by 4 percentage points in the median, but by 19 to 28 in copper, TiN and AuAl₂, and in an earlier test by 38 in VN."}, "notes": ["The spectrum is that of independent particles, without local fields or spin–orbit coupling. The free electrons' damping isn't calculated, but taken as 0.1 eV. The transitions between bands are smeared by 0.1 eV, and their lifetimes, which would smooth peaks and dips, are left out.", "A reflectance is a flat surface's at normal incidence, and the colour is that of its mirror reflection in daylight. They and ε are means over polarisations. The film is free-standing and has that mean ε, and the sunlight is AM1.5G. The sphere is far smaller than the wavelength, and a value for a range is a mean over photon energy.", "The lowest plasmon is taken as the first energy at which ε₁ rises through zero with an ε₂ under 2, or under 5 if that zero is sharp. The strongest peak of energy loss can lie far higher. Over 8 eV ε₁ often grazes zero, so the plasmon can be many eV wide, and another zero could have counted. Its energy hasn't been tested against measurement."], "structure": {"cell": {"a": 4.111, "b": 16.123, "c": 4.118}, "sites": [["Li", "4c", 0, 0.1516, 0.25], ["Pd", "4c", 0, 0.5607, 0.25], ["Pd", "4c", 0, 0.7498, 0.25], ["Pd", "4c", 0, 0.9392, 0.25], ["Al", "4c", 0, 0.3481, 0.25]], "relaxed_in": "r²SCAN", "starting_structure": "a guess, made by putting other elements into another crystal's structure, and relaxing or resizing it with learned potentials"}, "values": {"unscreened_plasma_energy_of_free_electrons_eV": 6.2, "least_unscreened_plasma_energy_over_polarisations_eV": 5.99, "polarisation_of_plasmon_and_onset": "none, as they are those of the mean ε", "lowest_plasmon_eV": 16.68, "interband_onset_eV": null, "reflectance_percent": {"450 nm": 51, "550 nm": 56, "633 nm": 65, "650 nm": 66}, "permittivity_at_633_nm": {"ε1": -9.5, "ε2": 13}, "interband_ε2": {"0.5 eV": 27, "0.75 eV": 31, "1 eV": 31, "1.25 eV": 23, "1.5 eV": 18, "2 eV": 12, "3 eV": 10, "5 eV": 4.7}, "plasmonic_quality_−ε1/ε2_at_633_nm": 0.75, "colour_CIELAB": {"L*": 80, "a*": 4, "b*": 6, "C*": 7}, "sunlight_absorbed_by_an_opaque_piece_percent": 32, "daylight_through_a_10_nm_film_percent": 35, "width_of_hyperbolic_range_eV": 0.0, "absorption_of_a_small_sphere_in_water_um2_per_um3": {"400 to 700 nm": 23, "700 to 1350 nm": 4.6}, "mean_interband_ε2_from_800_to_2500_nm": 26}, "ground_state": {"method": "r²SCAN", "program": "dft", "energy_above_hull_meV_per_atom": 0, "magnetic_order": "none"}, "notes_on_the_results": {"notes": ["The free electrons' plasma energy is 6.20 eV (6.0 along a, 6.5 along b and 6.1 along c). The mean ε₁ first rises through zero at 6.50 eV, but with an ε₂ of 3.0 that is too damped to count as a plasmon. With such a loss a zero counts only if its width is under a fifth of its energy, and this one's width is more than that energy. The lowest zero that is sharp, or has little loss, is the plasmon at 16.68 eV.", "Up to 8 eV, the mean ε₂ of the transitions between bands has a local peak of 35 at 0.9 eV. It is already over 1 at 0.3 eV, the lowest energy that is looked at, so no onset is given. A clear window, in which it stays under 1 just above the plasmon, is looked for only where the plasmon lies under 5 eV.", "At 633 nm, depending on the polarisation, it reflects 67% along a, 61% along b and 66% along c, a contrast of 6 points.", "The absorption of a small sphere of it in water has no strong, clear peak between 0.5 and 5 eV, but rises to 93 μm² per μm³ by 5 eV. The sphere's plasmon needs ε₁ near −3.5 and a small ε₂.", "From 6.26 eV to 6.86 eV, ε₁ is negative for one polarisation and positive for another. But to count as hyperbolic it has to be larger in size than ε₂ in both, and no such range is 0.05 eV wide. Within that stretch it comes nearest at 6.63 eV, where ε is 0.18 + 3.1i along a, −0.24 + 2.8i along b and 0.26 + 3.1i along c."]}, "run_times": {"this_property": ["r²SCAN single point with independent-particle optics (10 atoms, 540 k-points, 270-point k-mesh for the optics, 135 bands, k·p interpolation between the k-points): 71 s on 4 vCPUs (AMD EPYC)."]}}